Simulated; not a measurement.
{"formula": "C20H10F2N2O2", "space_group": "P-1", "property": "point defect", "of": {"defect": "H vacancy", "site": ["H", "2i", 0.106, 0.2756, 0.3756]}, "method": {"name": "HSE06 supercell at one k-point, with the atoms held where r²SCAN+rVV10 left them after a search in PBEsol, and corrected for its size", "program": "VASP 6.6.1, with our DFT code for the band gap and the permittivities, and pydefect 0.10.1 for the correction"}, "notes": ["The remaining notes are on the crystal's structure and ground state.", "In a crystal of molecules, the gap in r²SCAN+rVV10 was typically 35 to 45% narrower than by G₀W₀ in our tests."], "caution": "Some of these results are doubtful; see the notes after them.", "values": {"host_band_gap_eV": 3.75, "stable_charges": [0, -1], "further_charges_may_be_stable": true, "transition_levels": [{"charges": "0/-1", "above_valence_band_eV": 2.91, "below_conduction_band_eV": 0.84}]}, "structure": {"cell": {"a": 6.849, "b": 7.443, "c": 8.296, "alpha": 108.5, "beta": 93.32, "gamma": 111.17}, "sites": [["C", "2i", 0.0596, 0.1546, 0.4293], ["C", "2i", 0.1539, 0.9564, 0.5742], ["C", "2i", 0.2147, 0.1098, 0.5039], ["C", "2i", 0.2203, 0.8485, 0.0526], ["C", "2i", 0.2322, 0.9234, 0.9203], ["C", "2i", 0.2595, 0.5975, 0.1671], ["C", "2i", 0.262, 0.6718, 0.029], ["C", "2i", 0.2844, 0.8288, 0.7645], ["C", "2i", 0.3116, 0.5728, 0.873], ["C", "2i", 0.3233, 0.6523, 0.7423], ["H", "2i", 0.106, 0.2756, 0.3756], ["H", "2i", 0.1834, 0.9278, 0.1728], ["H", "2i", 0.3405, 0.4346, 0.8548], ["H", "2i", 0.3829, 0.1936, 0.5095], ["H", "2i", 0.3623, 0.5795, 0.6207], ["O", "2i", 0.316, 0.9148, 0.6409], ["N", "2i", 0.263, 0.5391, 0.2805], ["F", "2i", 0.2003, 0.0967, 0.9431]], "relaxed_in": "r²SCAN+rVV10", "starting_structure": "a measured one from the Crystallography Open Database"}, "ground_state": {"method": "r²SCAN+rVV10", "program": "our DFT code", "energy_above_hull_meV_per_atom": 369, "magnetic_order": "none"}, "notes_on_the_results": {"notes": ["Charges from +3 to −1 were calculated, in a supercell of 108 atoms whose images lie 9.4 Å apart. There, at one mean-value k-point, away from Γ, VASP relaxed eleven defect structures with PBEsol, and then, with r²SCAN+rVV10, the best at each charge that the defect held. A relaxation stops, often at its first step in the second functional, once it is predicted to gain under 4 meV more in the first or 8 meV in the second, and that gain is counted. One that runs out of steps may have up to 50 meV left. The size correction (after Kumagai and Oba) uses a static permittivity of 2.7 to 4.6 by axis. Of two sites it is on the one that is lowest at a charge of +1, by 0.02 eV in PBEsol. Its other charges were started only there, and on another site its levels may differ. Of the five sites that H has, only three were calculated.", "VASP then ran HSE06 on two of the defect's structures and on the perfect cell, with the atoms held. Those are the states that were stable in r²SCAN or might become so, and the hybrid hasn't tested any other charge. The valence-band top is the perfect cell's highest level, moved by r²SCAN's step from its k-point to the true top, and the gap of 3.8 eV is HSE06's by our DFT code.", "As the Fermi level rises through the gap, the defect's charge seems to go from 0 to −1. (0/−1) lies 2.91 eV above the valence-band top and 0.84 eV below the conduction-band bottom. No positive state was found to be stable in the gap.", "Counting from the valence-band top, the study from r²SCAN+rVV10's energies, in the same gap, has (0/−1) at 2.89 eV.", "At a charge of 0, with one unpaired electron and 76% of the atoms' spin on one C, its nearest C (at first 1.08 Å away) moves about 0.05 Å outwards. At a charge of −1, its nearest C (at first 1.08 Å away) moves by under 0.05 Å on average.", "It didn't settle on every site, so a lower one may have been missed.", "The study in r²SCAN has these doubts, which the hybrid hasn't tested. A separate search, for the crystal's doping limits, found this defect lower, with a formation energy at the valence-band top of 4.84 eV at a charge of −1, though perhaps on another site. So a stable charge or a level may be missing or wrong here.", "HSE06 often makes so wide a gap too narrow, by a few tenths of an eV or, in the widest, by over 2 eV, so levels may lie further from one edge or both than is given, and one just inside the true gap may be missed.", "The remaining notes are on the crystal's structure and ground state.", "Its volume ends 7% smaller than in the measured structure from which it began. The calculation leaves out thermal and zero-point expansion."], "on_the_method": {"known_error": "This sort of defect wasn't checked systematically, but donors' levels deeper than 0.1 eV were 0.3 eV from measured ones on average, and anion vacancies' 0.5 eV."}}, "run_times": {"this_property": ["Our DFT code, r²SCAN single point, 2 runs (36 atoms): 6 s (36 k-points) and 13 s (120 k-points) on 16 vCPUs (AMD EPYC).", "Our DFT code, r²SCAN single point with band energies, 4 runs (36 atoms): from 9 s (60 k-points, bands at 4 k-points) to 16 s (36 k-points, bands at 106 k-points) on 16 vCPUs, summing to 53 s.", "Our DFT code, HSE06 single point with band energies (36 atoms, 36 k-points, bands at 7 k-points): 2.0 min on 32 vCPUs (Intel Xeon).", "Our DFT code, r²SCAN DFPT Γ-point phonons, permittivity and Born charges with their ground state (36 atoms, 36 k-points, further k-points of its own for the field's response): 62 s on 16 vCPUs (Intel Xeon).", "pydefect, finite-size charge corrections, 11 runs: 2 to 3 s each on 4 vCPUs (AMD EPYC), summing to 28 s.", "Its runs, timed or not, include those on the perfect crystal, and the semilocal search for the defect's structures."]}}